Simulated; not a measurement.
{"formula": "Pb2NbO2(SeO3)2Cl", "space_group": "P2_1", "property": "point defect", "of": {"defect": "O vacancy", "site": ["O", "2a", 0.3289, 0.505, 0.7648]}, "method": {"name": "DD-RSH-CAM supercell at one k-point, with the atoms held where r²SCAN left them after a search in PBEsol, and corrected for its size", "program": "VASP 6.6.1, with our DFT code for the band gap and the permittivities, and pydefect 0.10.1 for the correction", "known_error": "Seven anion vacancies' levels were 0.2 eV from measured ones on average."}, "notes": ["VASP then ran DD-RSH-CAM on three of the defect's structures and on the perfect cell, with the atoms held. Those are the states that were stable in r²SCAN or might become so, and the hybrid hasn't tested any other charge. The valence-band top is the perfect cell's highest level, moved by r²SCAN's step from its k-point to the true top, and the gap of 4.7 eV is DD-RSH-CAM's by our DFT code. These values leave out spin–orbit coupling, which hardly changes the ground state's gap. DD-RSH-CAM's share of exact exchange falls from 100% at short range to 24% at long range, which is the inverse of the crystal's electronic permittivity, and is half way between at 0.4 Å. Where a band edge is made of d levels whose shell isn't full, DD-RSH-CAM's gap can be far too wide: by 1 to 3 eV in the monoxides from MnO to NiO (Liu et al., 2020, J. Phys.: Condens. Matter 32, 015502). In our tests it is 0.7 eV too wide in TiO₂, whose shell is empty, and in LiCoO₂, whose cobalt has no moment, it is 6.5 eV where HSE06 gives 4.2.", "The remaining notes are on the crystal's structure and ground state.", "The gap in r²SCAN is typically 20 to 30% too narrow, by our tests."], "caution": "Some of these results are doubtful; see the notes after them.", "structure": {"cell": {"a": 8.656, "b": 5.429, "c": 10.803, "beta": 112.31}, "sites": [["Pb", "2a", 0.1837, 0, 0.202], ["Pb", "2a", 0.3122, 0.4523, 0.5213], ["Nb", "2a", 0.342, 0.4465, 0.9302], ["Se", "2a", 0.1142, 0.9479, 0.7932], ["Se", "2a", 0.483, 0.4443, 0.2715], ["Cl", "2a", 0.1421, 0.9306, 0.4523], ["O", "2a", 0.0918, 0.3998, 0.2654], ["O", "2a", 0.1262, 0.2184, 0.8807], ["O", "2a", 0.1759, 0.7344, 0.923], ["O", "2a", 0.3185, 0.3815, 0.1267], ["O", "2a", 0.3289, 0.505, 0.7648], ["O", "2a", 0.421, 0.6967, 0.3339], ["O", "2a", 0.4383, 0.2198, 0.3672], ["O", "2a", 0.4695, 0.1415, 0.9637]], "relaxed_in": "r²SCAN", "starting_structure": "a measured one from the Crystallography Open Database"}, "values": {"host_band_gap_eV": 4.65, "stable_charges": [2, 0], "further_charges_may_be_stable": true, "transition_levels": [{"charges": "+2/0", "above_valence_band_eV": 2.92, "below_conduction_band_eV": 1.73}]}, "ground_state": {"method": "r²SCAN", "program": "our DFT code", "energy_above_hull_meV_per_atom": 0, "magnetic_order": "none"}, "notes_on_the_results": {"notes": ["Charges from +2 to 0 were calculated, in a supercell of 56 atoms whose images lie 10.2 Å apart. There, at one mean-value k-point, away from Γ, VASP relaxed eight defect structures with PBEsol, and then, with r²SCAN, the best at each charge that the defect held. A relaxation stops, often at its first step in the second functional, once it is predicted to gain under 4 meV more in the first or 8 meV in the second, and that gain is counted. One that runs out of steps may have up to 50 meV left. The size correction (after Kumagai and Oba) uses a static permittivity of 13 to 29 by axis. Of three sites it is on the one that is lowest at a charge of +2, by 0.08 and 0.39 eV in PBEsol. Its other charges were started only there, and on another site its levels may differ. Of the eight sites that O has, only three were calculated.", "As the Fermi level rises through the gap, the defect's charge goes from +2 to 0. (+2/0) lies 2.92 eV above the valence-band top and 1.73 eV below the conduction-band bottom. It takes more than one electron at once, but there the charge +1 lies 0.06 eV higher, so near that a negative U isn't shown. No negative state was found to be stable in the gap.", "Counting from the valence-band top, the study from r²SCAN's energies, in HSE06's gap of 3.6 eV, has (+2/0) at 2.15 eV. That puts (+2/0) 1.44 eV below HSE06's conduction-band bottom.", "At a charge of +2, its nearest Nb (at first 1.78 Å away) moves about 0.45 Å outwards. At a charge of 0, one O atom nearby moves 2.8 Å, into the empty site (so that the vacancy is then on that atom's site), and then has 1 Nb at 1.80 Å.", "At a charge of 0, DD-RSH-CAM leaves a force of 2.3 eV/Å, net of any in the perfect cell, on an atom, so that state might gain up to some tenths of an eV by relaxing.", "No run was made at a negative charge, since the search stops where PBEsol shows no level of the defect's own for more electrons, so such a state isn't ruled out.", "At a charge of 0 the vacancy has moved from the site that is named to a neighbouring one, which may be of another kind. Only the nearest neighbours are listed, so longer bonds may be left out."]}, "run_times": {"this_property": ["Our DFT code, r²SCAN DFPT permittivity and Born charges with their ground state (28 atoms, 36 k-points, further k-points of its own for the field's response): 49 s on 16 vCPUs (AMD EPYC).", "Our DFT code, RPA@r²SCAN dielectric matrix at one q-point with its ground state (28 atoms, 2 k-points, 1,959 empty bands, 150 eV screening cutoff): 2.4 min on 16 vCPUs (Intel Xeon).", "Our DFT code, DD-RSH-CAM single point (28 atoms, 30 k-points): 9.0 min on 32 vCPUs (AMD EPYC).", "Our DFT code, DD-RSH-CAM's screened stand-in single point with band energies (28 atoms, 30 k-points, bands at 2 k-points): 7.3 min on 32 vCPUs (Intel Xeon).", "Our DFT code, r²SCAN single point (28 atoms, 24 k-points): 23 s on 4 vCPUs (AMD EPYC).", "Our DFT code, r²SCAN single point (28 atoms, 96 k-points): 22 s on 16 vCPUs (AMD EPYC).", "Our DFT code, HSE06 single point with band energies (28 atoms, 30 k-points, bands at 2 k-points): 3.6 min on 32 vCPUs (Intel Xeon).", "Our DFT code, r²SCAN single point with band energies (28 atoms, 50 k-points, bands at 4 k-points): 15 s on 16 vCPUs (AMD EPYC).", "Our DFT code, r²SCAN DFPT Γ-point phonons, permittivity and Born charges with their ground state (28 atoms, 36 k-points, further k-points of its own for the field's response): 2.9 min on 16 vCPUs (AMD EPYC).", "pydefect, finite-size charge corrections, 11 runs: 2 to 4 s each on 4 vCPUs, summing to 32 s.", "Its runs, timed or not, include those on the perfect crystal, and the semilocal search for the defect's structures."]}}